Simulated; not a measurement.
{"formula": "KIr4O8", "space_group": "C2/m", "property": "Bader charges", "method": {"name": "r²SCAN, with Bader's analysis of the density", "program": "our DFT code", "known_error": "In our tests on over 100 crystals, our DFT code's and VASP's mean charges of an element differed by 0.01 e in the median, and by about 0.3 e at most, in perchlorates, where our DFT code's match a calculation with all the electrons."}, "notes": ["Sites are numbered by element in the order of the structure's list, and are given only where an element's atoms differ by 0.05 e or more.", "A Bader charge is not an oxidation state: in a salt it's usually smaller, and in an alloy it also counts how the atoms share the space.", "Our own script averages the atoms' charges, and gives any maximum of the density on a bond between two like atoms of a non-metal or metalloid to those atoms.", "Electrons between the atoms, as in an electride, count as an atom's unless the density has a maximum there.", "The values leave out spin–orbit coupling.", "The remaining notes are on the crystal's structure and ground state.", "A real form can lie above another if it is made at high pressure or temperature. DFT can also misrank two forms, as r²SCAN puts rutile above anatase, and hcp Co above bcc.", "Without a U, r²SCAN can turn an insulating oxide or halide with moments into a metal.", "The magnetic orders were compared without spin–orbit coupling, which is strong on Ir, and can change which is lowest.", "r²SCAN can give a metal moments that are too large, or that the real one lacks, and can choose the wrong order."], "caution": "The crystal's structure or ground state is in some doubt; see the notes after the results.", "structure": {"cell": {"a": 14.167, "b": 3.181, "c": 9.915, "beta": 133.33}, "sites": [["K", "2a", 0, 0, 0], ["Ir", "4i", 0.1632, 0, 0.8136], ["Ir", "4i", 0.3547, 0, 0.5223], ["O", "4i", 0.1462, 0, 0.6005], ["O", "4i", 0.1593, 0, 0.361], ["O", "4i", 0.2108, 0, 0.0595], ["O", "4i", 0.4539, 0, 0.2882]], "relaxed_in": "r²SCAN", "starting_structure": "a calculated one from the Materials Project"}, "values": {"mean_charges_e": {"K": 0.88, "Ir": 1.7, "O": -0.96}, "charges_of_unlike_sites_e": {"O1": -0.91, "O2": -1.0, "O3": -1.0, "O4": -0.93}, "mean_basin_volumes_Å3": {"K": 20.2, "Ir": 13.1, "O": 11.2}}, "ground_state": {"method": "r²SCAN", "program": "our DFT code", "energy_above_hull_meV_per_atom": 40, "magnetic_order": "antiferromagnetic", "kind_of_order_is_decided_in_this_method": false}, "notes_on_the_results": {"notes": ["The remaining notes are on the crystal's structure and ground state.", "Another structure of this formula, a measured one (COD 4338122) in space group I4/m, lies 25 meV per atom below the crystal.", "The magnetic order is undecided, since the lowest states are too close to rank with confidence.", "Spin–orbit coupling takes the ground state's density of states at the Fermi level from 0.28 to 0.49 per eV per atom.", "Spin–orbit coupling takes the ground state's largest spin moment from 0.31 to 0.14 μB."]}, "run_times": {"this_property": ["Our DFT code, r²SCAN single point with Bader charges (26 atoms, 324 k-points, spin-polarised): 79 s on 16 vCPUs (Intel Xeon)."]}}